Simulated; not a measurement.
{"property": "core-level binding energies and their shifts (XPS)", "surface": "bare amorphous InGaZnO₄", "species": "CO2 (carbon dioxide), adsorbed whole. Its C is bonded to 1 O of the surface; 1 of its O is bonded to 1 Ga of the surface; 1 of its O is bonded to 1 Zn of the surface. Within the slab 1 Ga–O bond opened.", "structure_from": "r²SCAN+rVV10 in our DFT code relaxed it, after a search with a learned potential. It's the lowest structure found in which the adsorbate stays whole, and its reactions, which may lead lower, weren't searched for. In that functional it lies at -1.34 eV from the clean slab and the free adsorbate.", "series": ["Core levels after adsorption of oxidants on bare amorphous InGaZnO₄, changing the oxidant"], "slab": "The slab was cut from a glass that the learned potential PET-MAD-S 1.6 quenched from the melt, and that r²SCAN+rVV10 relaxed to zero stress. Its lower part is held, and carries three split water molecules. That potential placed the water, and annealed the slab, and r²SCAN+rVV10 then chose among several forms. Here its cell has 53 O, 12 Zn, 12 In, 12 Ga, 6 H and C in all, on 1.16 nm², which makes 0.86 of the added species per nm². This is one patch of 1.2 nm² of one glass, whose sites differ from each other and from other patches'.", "definition": "A binding energy is the energy that takes one electron out of that atom's core shell, with the other electrons relaxed and the nuclei held, as in the main line of an X-ray photoelectron spectrum (XPS). It counts from the clean face's vacuum level, with the substrate's own lines held where they are on the clean face, as spectra are aligned in practice. A measured spectrum counts from the sample's Fermi level, and so lies several eV lower, so it's the distances between the lines here, the substrate's included, that compare with one. A shift is this line less the other, so that a positive one is a higher binding energy. Its initial-state part is the change in the depth of the shell's Kohn–Sham level without a hole, and its final-state part is the rest, which is negative where the hole is better screened. Satellites, multiplets and vibrations are left out.", "method": "Plane-wave PAW DFT in VASP 6.6.1, in r²SCAN, HSE06 and PBEsol, all on that one structure, with a cutoff of 450 eV, real-space projectors, Gaussian smearing of 0.05 eV, the Γ point, and the Coulomb kernel cut off across the vacuum. The PAW files are O, Zn, In_d, Ga_d, H and C. Each energy is the difference of two self-consistent total energies, with and without the hole (ΔSCF). The hole is spherical and has no spin, and the rest of the core is frozen. The runs have no spin. The electron leaves the slab. Our own classical correction turns the thin slab, with a hole in every cell, into a thick solid with one hole. It treats the hole as a charge in a layered dielectric (after Komsa and Pasquarello, Phys. Rev. Lett. 110, 095505, 2013), whose permittivity is the slab's own answer to a field in r²SCAN. With a hole the bands' fillings are held, with few or no empty bands, so VASP's warnings of too few bands and of their order are expected. The energy is minimised until a step gains under 3 meV, or for at most 16 steps (twice, if those still gain over 30), in PBEsol from the ground state's orbitals, and then in each other functional from the last one's. That aims at the state which grows out of the ground state, though where the hole pulls an empty level down, electrons can drift into it. Charges are Bader's, from critic2, and count the hole's own. They're only a rough guide to a shift, since a hole makes its atom's basin swell, and the border between two atoms of one element moves easily. So a species' gain of Bader electrons overstates what the hole draws from the slab, most of all where its atom is bonded to the surface. A bond here is a distance within about 0.4 Å of the sum of two covalent radii.", "scale": "The calculation gives only differences, so each functional is made to match one measured line of each element, which no shift depends on: O 1s at 539.9 eV in H2O gas (as given by Ozaki et al., 2016); C 1s at 290.84 eV in CH4 gas (as given by Wang and Chong, 2025); Zn 2p3/2 at 1021.8 eV from the Fermi level in zinc (as given by the X-Ray Data Booklet), with HSE06 made to match r²SCAN on ZnMe2 gas instead; Ga 2p3/2 at 1116.4 eV from the Fermi level in gallium (as given by the X-Ray Data Booklet), with HSE06 made to match r²SCAN on GaMe3 gas instead; In 3d5/2 at 443.9 eV from the Fermi level in indium (as given by the X-Ray Data Booklet), with HSE06 made to match r²SCAN on InMe3 gas instead. ", "known_errors": "Our lab check was on OH, water and small molecules on oxides, half of them on TiO₂. r²SCAN missed 14 measured shifts between two lines of one element in one sample by 0.30 eV on average, or 11% of their mean size (HSE06 by 0.31 eV and PBEsol by 0.29 eV), and by 1.1 at most, and had the right sign in 14 of the 14 of 0.2 eV or more. It missed 4 distances between lines of unlike elements by 0.34 eV on average, or 0.16% (HSE06 by 0.26 eV and PBEsol by 0.53 eV), and by 0.5 at most. That met our own marks. It had no case like this one, with such a species on this sort of substrate, so these values' errors may be larger. The scale of Zn, Ga and In is set in a metallic crystal, and carries over to other materials less well. On such scales r²SCAN's binding energies of gases were off from measurements by -0.1 to +0.1 eV for Sn, -1.2 to -0.3 eV for Ti, -1.1 to -0.3 eV for Cr, +0.3 to +0.4 eV for Fe and +0.2 to +0.9 eV for Co (at most 0.3%), and no other element was tested. A distance between such a line and another element's has that error too, and shifts between like compounds should be surer. On the molecules by which we chose the PAW files, r²SCAN's shifts differed on average from those of all-electron PySCF, whose whole core relaxes, by 0.03 eV for O (2%; 8 molecules; 0.05 eV in the final-state part alone), 0.05 eV for C (1%; 10 molecules; 0.03 eV in the final-state part alone), 0.14 eV for Zn (6%; 3 molecules; 0.29 eV in the final-state part alone), 0.04 eV for Ga (2%; 4 molecules; 0.29 eV in the final-state part alone) and 0.04 eV for In (2%; 3 molecules; 0.08 eV in the final-state part alone). In tests on a few insulators and semiconductors, a line moved by 0.03 eV on average and 0.16 at most with the holes twice as far apart, at the same coverage (21 holes, in PBEsol); by 0.03 eV on average and 0.10 at most with a thicker slab (9 holes, in PBEsol); by 0.01 eV on average and 0.08 at most with a finer k-mesh (15 holes, in PBEsol); by 0.03 eV on average and 0.13 at most with a cutoff of 600 eV and exact projectors (9 holes, in r²SCAN). Between our thin slabs of one compound, the distance of the substrate's own lines from each other varies by up to about 0.4 eV (0.7 in SrTiO₃). No shift of a surface species from a free molecule was checked against measurements, and such a one also has the error of the face's vacuum level. The lines are for this coverage, and include the field of the species in the other cells. In three PBEsol tests outside metals, a quarter of the coverage moved a line by 0.14 to 0.37 eV, or 14 to 27% of the species' change to the vacuum level. A line also depends on its structure: bonds 0.02 Å shorter moved one molecule's Hf 4f by 0.22 eV.", "substrate": {"about": "Its own lines are of a hole on one atom near the clean slab's middle, which is only 5 Å under its outermost atoms, moved by their initial-state shifts to the mean of that element's atoms there.", "binding_energy_eV": {"In 3d5/2": {"r²SCAN": 450.38, "HSE06": 450.5, "PBEsol": 450.19}, "Ga 2p3/2": {"r²SCAN": 1123.01, "HSE06": 1123.15, "PBEsol": 1122.76}, "Zn 2p3/2": {"r²SCAN": 1027.16, "HSE06": 1027.3, "PBEsol": 1027.0}, "O 1s": {"r²SCAN": 536.04, "HSE06": 536.05, "PBEsol": 536.09}}, "standard_deviation_of_those_atoms'_levels_in_r²SCAN_eV": {"In": 0.25, "Ga": 0.2, "Zn": 0.23, "O": 0.27}, "electronic_permittivity_in_the_slab's_middle_in_r²SCAN": 4.1, "change_of_the_vacuum_level_from_the_clean_face's_in_r²SCAN_eV": 0.17}, "lines": [{"line": "O 1s", "atom": "O1", "which_is": "O in CO2, bonded to C, and to Ga of the surface", "atoms_like_it_with_itself": 1, "bond_lengths_ang": {"C": [1.31], "surface Ga": [1.85]}, "height_over_the_clean_face's_outermost_heavy_atom_ang": -0.2, "binding_energy_eV": {"r²SCAN": 538.03, "HSE06": 538.12, "PBEsol": 537.97}, "shifts": [{"from": "the substrate's own line", "eV": {"r²SCAN": 2.0, "HSE06": 2.08, "PBEsol": 1.88}, "initial-state_part_in_r²SCAN_eV": 0.7, "final-state_part_in_r²SCAN_eV": 1.3}, {"from": "free CO2's O bonded to C", "eV": {"r²SCAN": -3.41, "HSE06": -3.3, "PBEsol": -3.45}, "initial-state_part_in_r²SCAN_eV": -0.96, "final-state_part_in_r²SCAN_eV": -2.45}], "in_r²SCAN": {"bader_charge_without_and_with_the_hole_e": [-1.22, -0.69], "species'_gain_of_bader_electrons_with_the_hole": 0.39, "correction_for_the_hole's_images_already_included_eV": 2.72}}, {"line": "C 1s", "atom": "C2", "which_is": "C in CO2, bonded to 2 O, and to O of the surface", "atoms_like_it_with_itself": 1, "bond_lengths_ang": {"O": [1.26, 1.31], "surface O": [1.3]}, "height_over_the_clean_face's_outermost_heavy_atom_ang": 0.1, "doubt": "Its energy was slow to settle, probably as electrons drifted into a level that the hole pulls down. So every functional's value may include some or all of that transfer, and a measured line may be split, or lie higher. ", "binding_energy_eV": {"r²SCAN": 295.65, "HSE06": 296.09, "PBEsol": 295.33}, "shifts": [{"from": "free CO2's C bonded to 2 O", "eV": {"r²SCAN": -1.98, "HSE06": -1.82, "PBEsol": -2.04}, "initial-state_part_in_r²SCAN_eV": 0.96, "final-state_part_in_r²SCAN_eV": -2.94}], "in_r²SCAN": {"bader_charge_without_and_with_the_hole_e": [2.29, 0.94], "species'_gain_of_bader_electrons_with_the_hole": 1.0, "correction_for_the_hole's_images_already_included_eV": 2.71}}, {"line": "O 1s", "atom": "O3", "which_is": "O in CO2, bonded to C, and to Zn of the surface", "atoms_like_it_with_itself": 1, "bond_lengths_ang": {"C": [1.26], "surface Zn": [2.0]}, "height_over_the_clean_face's_outermost_heavy_atom_ang": 0.0, "binding_energy_eV": {"r²SCAN": 537.95, "HSE06": 538.0, "PBEsol": 537.9}, "shifts": [{"from": "the substrate's own line", "eV": {"r²SCAN": 1.91, "HSE06": 1.95, "PBEsol": 1.81}, "initial-state_part_in_r²SCAN_eV": 0.67, "final-state_part_in_r²SCAN_eV": 1.24}, {"from": "free CO2's O bonded to C", "eV": {"r²SCAN": -3.49, "HSE06": -3.43, "PBEsol": -3.52}, "initial-state_part_in_r²SCAN_eV": -0.99, "final-state_part_in_r²SCAN_eV": -2.5}], "in_r²SCAN": {"bader_charge_without_and_with_the_hole_e": [-1.24, -0.71], "species'_gain_of_bader_electrons_with_the_hole": 0.37, "correction_for_the_hole's_images_already_included_eV": 2.76}}, {"line": "Zn 2p3/2", "atom": "Zn4", "which_is": "surface Zn bonded to 3 O, and to O of the species", "atoms_like_it_with_itself": 1, "bond_lengths_ang": {"O": [1.91, 1.96, 2.07], "species O": [2.0]}, "height_over_the_clean_face's_outermost_heavy_atom_ang": -1.5, "binding_energy_eV": {"r²SCAN": 1027.47, "HSE06": 1027.63, "PBEsol": 1027.33}, "shifts": [{"from": "the substrate's own line", "eV": {"r²SCAN": 0.32, "HSE06": 0.33, "PBEsol": 0.34}, "initial-state_part_in_r²SCAN_eV": 0.0, "final-state_part_in_r²SCAN_eV": 0.32}], "in_r²SCAN": {"bader_charge_without_and_with_the_hole_e": [1.35, 1.94], "correction_for_the_hole's_images_already_included_eV": 2.54}}, {"line": "O 1s", "atom": "O5", "which_is": "surface O bonded to Ga, and to C of the species", "atoms_like_it_with_itself": 1, "bond_lengths_ang": {"Ga": [1.87], "species C": [1.3]}, "height_over_the_clean_face's_outermost_heavy_atom_ang": 0.4, "binding_energy_eV": {"r²SCAN": 538.0, "HSE06": 538.08, "PBEsol": 537.96}, "shifts": [{"from": "the substrate's own line", "eV": {"r²SCAN": 1.97, "HSE06": 2.04, "PBEsol": 1.87}, "initial-state_part_in_r²SCAN_eV": 0.64, "final-state_part_in_r²SCAN_eV": 1.33}], "in_r²SCAN": {"bader_charge_without_and_with_the_hole_e": [-1.22, -0.69], "correction_for_the_hole's_images_already_included_eV": 2.78}}, {"line": "Ga 2p3/2", "atom": "Ga6", "which_is": "surface Ga bonded to 3 O, and to O of the species", "atoms_like_it_with_itself": 1, "bond_lengths_ang": {"O": [1.79, 1.82, 1.89], "species O": [1.85]}, "height_over_the_clean_face's_outermost_heavy_atom_ang": -2.0, "binding_energy_eV": {"r²SCAN": 1123.54, "HSE06": 1123.69, "PBEsol": 1123.28}, "shifts": [{"from": "the substrate's own line", "eV": {"r²SCAN": 0.52, "HSE06": 0.53, "PBEsol": 0.52}, "initial-state_part_in_r²SCAN_eV": 0.21, "final-state_part_in_r²SCAN_eV": 0.31}], "in_r²SCAN": {"bader_charge_without_and_with_the_hole_e": [1.88, 2.26], "correction_for_the_hole's_images_already_included_eV": 2.51}}], "agreement_of_the_functionals": {"shifts_whose_sign_they_agree_on": 8, "shifts_whose_sign_they_disagree_on": 0, "their_mean_span": "0.13 eV, or 6% of the shifts' mean size"}, "clean_face's_top_atoms'_binding_energies_in_r²SCAN_eV": ["Ga bonded to 4 O, 2.5 Å deep: 1122.68", "Ga bonded to 4 O, 1.2 Å deep: 1123.17", "Zn bonded to 3 O, 3.0 Å deep: 1027.48", "Zn bonded to 3 O, 1.9 Å deep: 1028.13", "O bonded to Ga and In, 0.0 Å deep: 535.19", "O bonded to 2 Ga and Zn, 3.1 Å deep: 536.43", "O bonded to Zn and 2 Ga, 0.9 Å deep: 537.14", "O bonded to Ga, Zn and In, 2.0 Å deep: 536.06", "O bonded to Ga, Zn and In, 2.1 Å deep: 536.50", "O bonded to 3 Ga, 2.8 Å deep: 535.98", "O bonded to 3 Ga, 1.5 Å deep: 537.15", "O bonded to 2 Ga, 0.4 Å deep: 535.70"], "structure": {"about": "In Å, with z along the outward normal. The atoms with lines are numbered, and the rest of the species and the slab's nearest atoms follow.", "cell_ang": [[10.829, 0.0, 0.0], [0.318, 10.751, 0.0], [0.0, 0.0, 22.0]], "atoms": ["O1 0.00 0.00 0.00", "C2 1.22 -0.40 0.28", "O3 2.21 0.38 0.19", "Zn4 2.47 1.63 -1.35", "O5 1.37 -1.66 0.56", "Ga6 -0.04 -0.02 -1.85", "O 0.79 1.49 -2.35", "O -1.22 -0.69 -3.07", "Ga 1.83 -2.52 -1.03", "O 1.10 -1.47 -2.29", "O 2.86 3.46 -1.73", "O 3.80 0.37 -2.32", "Ga 0.16 -1.69 -4.03", "O 3.69 -2.48 -0.95", "Ga 3.27 0.12 -4.08", "Zn -3.10 -0.68 -2.88", "O 2.32 6.40 -1.25", "In 4.08 3.58 -3.51", "In -0.14 2.83 -3.61", "Zn 4.80 -1.12 -1.38", "Ga 1.72 4.86 -2.07", "O 3.38 1.88 -4.65", "Zn 5.78 1.20 -2.16"]}, "run_times": ["the ground state of a slab in VASP, in PBEsol and then r²SCAN and then HSE06, with its answer to a field (96 atoms): 1,275 s on 16 vCPUs (AMD EPYC).", "a core hole of a slab in VASP, in PBEsol and then r²SCAN and then HSE06, 6 runs (96 atoms): 782 to 1,369 s each on 16 vCPUs (AMD EPYC, Intel Xeon)."]}